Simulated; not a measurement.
{"title": "H* + H* → H₂(g), at the two atoms of one dimer (Si–H and Si–H) on Si(001)-2×1, strained by −1.5% in its plane", "sort": "recombinative desorption", "process": "epitaxy on Si from the vapour, or its doping, pretreatment or contamination", "equation": "H* + H* → H₂(g)", "surface": "Si(001)-2×1, strained by −1.5% in its plane: rows of dimers, eight to a cell. It is clean but for the reacting site. The site is the two atoms of one dimer (Si and Si), which each bear H. In the equation, * marks a group on the surface.", "series": [{"series": "recombinative desorption, as the strain changes (reaction: H* + H* → H₂(g); crystal: Si; face: (001)-2×1; cover of the other sites: none; at the two atoms of one dimer (Si–H and Si–H))", "what_changes": "the strain", "here": "strained by −1.5% in its plane"}, {"series": "recombinative desorption, as the reaction changes (crystal: Si; face: (001)-2×1; cover of the other sites: none; site: the two atoms of one dimer; strain: strained by −1.5% in its plane)", "what_changes": "the reaction", "here": "H* + H* → H₂(g), at the two atoms of one dimer (Si–H and Si–H)"}, {"series": "recombinative desorption, as the crystal changes (reaction: H* + H* → H₂(g); face: (001)-2×1; cover of the other sites: none; site: the two atoms of one dimer; strain: strained by −1.5% in its plane)", "what_changes": "the crystal", "here": "Si, at the two atoms of one dimer (Si–H and Si–H)"}, {"series": "recombinative desorption, as the cover of the other sites changes (reaction: H* + H* → H₂(g); crystal: Si; face: (001)-2×1; strain: strained by −1.5% in its plane; at the two atoms of one dimer (Si–H and Si–H))", "what_changes": "the cover of the other sites", "here": "none"}, {"series": "recombinative desorption, as the site changes (reaction: H* + H* → H₂(g); crystal: Si; face: (001)-2×1; cover of the other sites: none; strain: strained by −1.5% in its plane)", "what_changes": "the site", "here": "at the two atoms of one dimer (Si–H and Si–H)"}], "method": {"slab": "The slab has 7 atomic layers, and was built, before its strain, at the bulk's r²SCAN+rVV10 lattice constants. Its lowest two layers are held, as is the underside's ending of H. The top's reconstruction and cover were chosen, and weren't tested against others. For this record DFT relaxed all but the 64 held atoms of the slab's 146 (Si₁₁₂H₃₄), in a periodic cell of 15.14 by 15.14 Å at 90° (2.29 nm²) that is 25 Å high.", "dft": "Plane-wave PAW DFT in our DFT code, with a cutoff of 510 eV (around which the plane waves fade out), the single k-point (0.25, 0.25), Gaussian smearing of 0.02 eV and a dipole correction. Each gas is one molecule in a box, at the same cutoff. Structures were converged on r²SCAN+rVV10's own forces, to 0.03 eV/Å unless a doubt says otherwise, by our optimiser, in which a learned potential only chooses the next point. Each energy is then a single point with a search for lower electronic states, magnetic ones included. The values in HSE06-D3(BJ), rev-vdW-DF2 and RPBE are such single points on r²SCAN+rVV10's structures, and not those methods' own minima or saddles. RPBE has no dispersion term, so can put a state that dispersion binds, as it does a large adsorbed molecule, far too high.", "search": "Paths were searched with the potential PET-MAD (PET-MAD-S 1.6, learned from r²SCAN without spin), with D3(BJ) added. From 3 choices of reacting atoms it relaxed 96 poses with the bonds half made, tried to climb from 3 of them to saddles, and drove the bonds from 10 other starts, and found 13 paths, repeats included. 2 of the lowest paths were then tried in DFT. The record gives one that runs downhill from the gas if there is one, and otherwise the lowest, preferring those without side reactions. Each saddle has a negative curvature in DFT, and was followed down on both sides. A lower path, or another reaction altogether, may exist.", "zero_point_terms": "They are harmonic, from the vibrations of 8 atoms at and around the reacting bonds, with all the others held. Each is for r²SCAN+rVV10's own states, and needn't suit a method whose value is between others."}, "known_errors": ["This sort of step missed our check against measurements. Against 6 measured barriers to the desorption of H₂ from Si, Ge and diamond, and of HCl and HBr from Ge, with zero-point terms added and the lowest of our mechanisms for each, r²SCAN+rVV10 was off by 0.33 eV on average (15% of their mean size), and too high in 4. On the same structures the error was 0.34 eV (15%) in HSE06-D3(BJ), 0.43 eV (19%) in rev-vdW-DF2, 0.49 eV (21%) in RPBE. Of 8 differences over 0.3 eV between those cases, r²SCAN+rVV10 had the right sign in 8, and was off by 0.63 eV (39%) on average. Most of the references rest on desorption peaks with an assumed prefactor, and are uncertain by about 15%. The largest misses, on diamond, are each for one mechanism. ", "In 94 random steps of this kind, a second search with two to four times the tries found a path more than 0.1 eV lower, or one with no barrier, in 6, where barriers averaged 1.0 eV. Six slower ones hadn't ended, and neither search can find a mechanism that wasn't among its routes.", "On our structures, mostly of non-metals, VASP's single points repeated 133 of r²SCAN+rVV10's barriers to 0.008 eV on average (1% of their mean size), and 159 reaction energies to 0.012 eV (1%). A finer k-mesh moved such values by under 0.01 eV on average (under 1%), and by 0.17 eV at most.", "Energies are electronic ones, extrapolated to no smearing, with no zero-point, thermal or entropy terms and no spin–orbit coupling. They hold for this slab and coverage, and the slab's size wasn't varied for this case."], "reacting_bonds": {"site_and_mechanism": "the two groups join and leave", "bonds_to_form": ["H145–H146"], "bonds_to_break": ["Si11–H145", "Si12–H146"], "pairs_that_the_search_drew_together": ["Si12–H145"]}, "outcome": "One saddle was found on the path.", "values": [{"quantity": "barrier", "definition": "The energy of the saddle less that of the surface before the step.", "eV": {"r²SCAN+rVV10": 2.46, "HSE06-D3(BJ)": 2.43, "rev-vdW-DF2": 2.31, "RPBE": 2.31}, "agreement": "The slab's 3 methods with dispersion span 0.15 eV, or 6% of r²SCAN+rVV10's value.", "zero_point_term_to_add_eV": {"r²SCAN+rVV10": -0.1}}, {"quantity": "reverse barrier", "definition": "The energy of the saddle less that of the path's end.", "eV": {"r²SCAN+rVV10": 0.47, "HSE06-D3(BJ)": 0.52, "rev-vdW-DF2": 0.6, "RPBE": 0.66}, "agreement": "The slab's 3 methods with dispersion span 0.13 eV, or 28% of r²SCAN+rVV10's value.", "zero_point_term_to_add_eV": {"r²SCAN+rVV10": 0.01}}, {"quantity": "reaction energy", "definition": "The energy of the products apart less that of the surface before the step. It's negative where the step releases energy. The surface after is the lowest of 3 relaxed forms.", "eV": {"r²SCAN+rVV10": 2.06, "HSE06-D3(BJ)": 2.01, "rev-vdW-DF2": 1.79, "RPBE": 1.63}, "agreement": "The slab's 3 methods with dispersion agree on the sign, and span 0.27 eV, or 13% of r²SCAN+rVV10's value. RPBE, without dispersion, has the same sign as r²SCAN+rVV10.", "zero_point_term_to_add_eV": {"r²SCAN+rVV10": -0.16}}, {"quantity": "reaction energy before anything leaves", "definition": "The energy of the path's end less that of the surface before the step.", "eV": {"r²SCAN+rVV10": 1.99, "HSE06-D3(BJ)": 1.9, "rev-vdW-DF2": 1.71, "RPBE": 1.65}, "agreement": "The slab's 3 methods with dispersion agree on the sign, and span 0.28 eV, or 14% of r²SCAN+rVV10's value. RPBE, without dispersion, has the same sign as r²SCAN+rVV10.", "zero_point_term_to_add_eV": {"r²SCAN+rVV10": -0.11}}, {"quantity": "desorption energy of what leaves", "definition": "The energy of the products apart less that of the path's end. It includes the surface's relaxation afterwards, and no barrier to it was searched for.", "eV": {"r²SCAN+rVV10": 0.07, "HSE06-D3(BJ)": 0.11, "rev-vdW-DF2": 0.07, "RPBE": -0.02}, "agreement": "The slab's 3 methods with dispersion agree on the sign, and span 0.04 eV.", "zero_point_term_to_add_eV": {"r²SCAN+rVV10": -0.05}}], "rate_constants": {"about": "log₁₀ of rates in s⁻¹ over one saddle at one site, by harmonic transition-state theory. Each takes its method's energies, and r²SCAN+rVV10's quantum vibrations of the atoms that the zero-point terms cover, with those under 50 cm⁻¹ raised to that. The spread is that of the methods with dispersion. It isn't the whole error, since tunnelling, other paths, anharmonic motion and the other atoms' entropy are left out. None is given where a barrier is too low for the theory, or from a molecule that the method binds by under 3kT. They haven't been checked against measurements, and aren't rates of growth or etching.", "tables": [{"of": "From the surface before the step over the saddle.", "rates": [{"celsius": 400, "log10_per_second": {"r²SCAN+rVV10": -4.5, "HSE06-D3(BJ)": -4.2, "rev-vdW-DF2": -3.3, "RPBE": -3.3}, "spread_in_decades": 1.2}, {"celsius": 600, "log10_per_second": {"r²SCAN+rVV10": -0.3, "HSE06-D3(BJ)": -0.1, "rev-vdW-DF2": 0.6, "RPBE": 0.5}, "spread_in_decades": 0.9}, {"celsius": 800, "log10_per_second": {"r²SCAN+rVV10": 2.3, "HSE06-D3(BJ)": 2.4, "rev-vdW-DF2": 3.0, "RPBE": 3.0}, "spread_in_decades": 0.7}, {"celsius": 1000, "log10_per_second": {"r²SCAN+rVV10": 4.0, "HSE06-D3(BJ)": 4.2, "rev-vdW-DF2": 4.7, "RPBE": 4.6}, "spread_in_decades": 0.7}]}]}, "notes": ["HSE06-D3(BJ)'s values are less sure, since the program warned of the surface before the step, the saddle, the path's end and the surface after the step (dispersion reference change)."], "states": {"about": "All of these are r²SCAN+rVV10's, unless a key names another method. An atom's number is its place in the cell, and a bonded neighbour is any atom within about 1.3 times the sum of the covalent radii, which at a saddle can be a mere contact. Energies count from the surface before the step, with any arriving gas far away. An imaginary wavenumber is from DFT's curvature along a direction that the optimiser's model gave, so its size is a lower limit. Stiff vibrations are the harmonic ones above 1300 cm⁻¹, of the atoms around the reacting bonds alone. Bader's charges are left out where their basins were doubtful, and on a slab with covalent bonds between like atoms, where their signs can mislead. Löwdin's are on another scale, and are too positive by the electrons that their orbitals miss, as their mean shows. A slab's gap and edges are those of the whole thin slab at its k-points, surface states and underside included, so they aren't the material's own. Those points omit Γ, so they can overstate even the slab's gap, and serve only to compare states. Where a molecule has no bound empty level, its LUMO is a state of its box. The dipole is the whole cell's, and is positive where its positive end is on top.", "in_order": [{"state": "the surface before the step", "is": "a minimum", "energy_eV": 0.0, "lengths_Å": {"H145–H146": 3.51, "Si11–H145": 1.49, "Si12–H146": 1.49, "Si12–H145": 3.3}, "stiff_vibrations_per_cm": [2163, 2173], "bonded_neighbours_Å": {"Si11": "H145 1.49, Si23 2.35, Si27 2.35, Si12 2.40", "Si12": "H146 1.49, Si24 2.35, Si28 2.35, Si11 2.40", "H145": "Si11 1.49", "H146": "Si12 1.49"}, "loewdin_charges_e": {"Si11": 0.18, "Si12": 0.16, "H145": -0.04, "H146": -0.04, "mean of all atoms": 0.04}, "gap_eV": {"r²SCAN+rVV10": 0.8, "HSE06-D3(BJ)": 1.19}, "band_edges_from_the_vacuum_eV": {"r²SCAN+rVV10": {"highest_filled": -5.38, "lowest_empty": -4.58}, "HSE06-D3(BJ)": {"highest_filled": -5.55, "lowest_empty": -4.37}}, "dipole_e_Å": -0.24}, {"state": "the path's start", "is": "a minimum", "energy_eV": 0.0, "lengths_Å": {"H145–H146": 3.5, "Si11–H145": 1.49, "Si12–H146": 1.49, "Si12–H145": 3.3}}, {"state": "the saddle", "is": "a saddle", "energy_eV": 2.46, "lengths_Å": {"H145–H146": 1.0, "Si11–H145": 2.03, "Si12–H146": 1.66, "Si12–H145": 1.72}, "angles_deg": {"Si11–H145–H146": 151, "Si12–H146–H145": 76}, "imaginary_wavenumber_per_cm": 934, "stiff_vibrations_per_cm": [1443, 1795], "bonded_neighbours_Å": {"Si11": "Si23 2.37, Si27 2.37, Si12 2.45", "Si12": "H146 1.66, H145 1.72, Si28 2.33, Si24 2.33, Si11 2.45", "H145": "H146 1.00, Si12 1.72", "H146": "H145 1.00, Si12 1.66"}, "loewdin_charges_e": {"Si11": -0.17, "Si12": 0.25, "H145": 0.15, "H146": 0.05, "mean of all atoms": 0.04}, "gap_eV": {"r²SCAN+rVV10": 0.79, "HSE06-D3(BJ)": 1.17}, "dipole_e_Å": -0.21}, {"state": "the path's end", "is": "a minimum", "energy_eV": 1.99, "lengths_Å": {"H145–H146": 0.75, "Si11–H145": 3.89, "Si12–H146": 3.02, "Si12–H145": 2.99}, "stiff_vibrations_per_cm": [4358], "bonded_neighbours_Å": {"Si11": "Si12 2.35, Si27 2.38, Si23 2.38", "Si12": "Si28 2.32, Si24 2.32, Si11 2.35", "H145": "H146 0.75", "H146": "H145 0.75"}, "loewdin_charges_e": {"Si11": -0.13, "Si12": 0.26, "H145": 0.05, "H146": 0.04, "mean of all atoms": 0.04}, "gap_eV": {"r²SCAN+rVV10": 0.75, "HSE06-D3(BJ)": 1.14}, "dipole_e_Å": -0.27}, {"state": "the surface after the step", "is": "a minimum", "bonded_neighbours_Å": {"Si11": "Si27 2.32, Si23 2.32, Si12 2.34", "Si12": "Si11 2.34, Si24 2.38, Si28 2.38"}, "loewdin_charges_e": {"Si11": 0.25, "Si12": -0.12, "mean of all atoms": 0.04}, "gap_eV": {"r²SCAN+rVV10": 0.74, "HSE06-D3(BJ)": 1.13}, "band_edges_from_the_vacuum_eV": {"r²SCAN+rVV10": {"highest_filled": -5.41, "lowest_empty": -4.67}, "HSE06-D3(BJ)": {"highest_filled": -5.58, "lowest_empty": -4.45}}, "dipole_e_Å": -0.3}, {"state": "the leaving gas", "is": "a molecule of H₂", "lengths_Å": {"H145–H146": 0.74}, "stiff_vibrations_per_cm": [4430], "bonded_neighbours_Å": {"H145": "H146 0.74", "H146": "H145 0.74"}, "loewdin_charges_e": {"H145": 0.04, "H146": 0.04, "mean of all atoms": 0.04}, "homo_lumo_gap_eV": {"r²SCAN+rVV10": 10.91, "HSE06-D3(BJ)": 11.49}}]}, "structures": {"about": "Positions in Å of the reacting groups and the atoms that hold them, with the vacuum along +z. The slab is periodic in its plane, so two bonded atoms may be printed a cell apart. The minima and saddles are r²SCAN+rVV10's.", "the path's start": "Si11 8.34 7.57 15.11; Si12 10.73 7.57 15.08; Si23 7.67 5.72 13.84; Si24 11.25 5.62 13.89; Si27 7.67 9.43 13.84; Si28 11.25 9.52 13.89; H145 7.75 7.57 16.48; H146 11.25 7.57 16.48", "the saddle": "Si11 8.18 7.57 15.33; Si12 10.56 7.57 14.76; Si23 7.69 5.77 13.88; Si24 11.25 5.53 13.86; Si27 7.69 9.38 13.88; Si28 11.25 9.61 13.85; H145 9.94 7.57 16.36; H146 10.94 7.57 16.37", "the path's end": "Si11 8.16 7.57 15.40; Si12 10.38 7.57 14.63; Si23 7.67 5.80 13.89; Si24 11.26 5.57 13.88; Si27 7.67 9.35 13.89; Si28 11.26 9.58 13.88; H145 11.49 7.57 17.40; H146 12.16 7.57 17.07"}, "run_times": ["relaxations with the learned potential PET-MAD and D3(BJ) (146 atoms): 38 s on 8 vCPUs (Intel Xeon).", "r²SCAN+rVV10 relaxation in our DFT code, with the learned potential PET-MAD choosing the steps, 5 runs (144 to 146 atoms): 38 to 63 s each on 16 vCPUs (AMD EPYC).", "r²SCAN+rVV10 single point in our DFT code, with a search for lower electronic states, 9 runs (144 to 146 atoms): 105 to 263 s each on 16 vCPUs (AMD EPYC).", "search for the step's paths with the learned potential PET-MAD and D3(BJ) (146 atoms): 567 s on 16 vCPUs (AMD EPYC).", "r²SCAN+rVV10 search for saddles and their ends in our DFT code, with the learned potential PET-MAD choosing the steps (146 atoms): 1,299 s on 16 vCPUs (AMD EPYC).", "r²SCAN+rVV10 relaxation of a molecule in our DFT code, with the learned potential PET-MAD choosing the steps (2 atoms): 16 s on 8 vCPUs (AMD EPYC).", "r²SCAN+rVV10 single point of a molecule in our DFT code, with a search for lower electronic states (2 atoms): 14 s on 8 vCPUs (AMD EPYC).", "rev-vdW-DF2 single point of a molecule in our DFT code, with a search for lower electronic states (2 atoms): 15 s on 8 vCPUs (AMD EPYC).", "RPBE single point of a molecule in our DFT code, with a search for lower electronic states (2 atoms): 4 s on 8 vCPUs (AMD EPYC).", "HSE06-D3(BJ) single point of a molecule in our DFT code, with a search for lower electronic states (2 atoms): 14 s on 8 vCPUs (AMD EPYC).", "rev-vdW-DF2 single point in our DFT code, with a search for lower electronic states (146 atoms): 63 s on 16 vCPUs (AMD EPYC).", "RPBE single point in our DFT code, with a search for lower electronic states (146 atoms): 49 s on 16 vCPUs (AMD EPYC).", "HSE06-D3(BJ) single point in our DFT code, with a search for lower electronic states (146 atoms): 21 s on one H200.", "rev-vdW-DF2 single points on 3 structures in our DFT code, with a search for lower electronic states (146 atoms): 216 s on 16 vCPUs (AMD EPYC).", "RPBE single points on 3 structures in our DFT code, with a search for lower electronic states (146 atoms): 122 s on 16 vCPUs (AMD EPYC).", "HSE06-D3(BJ) single points on 3 structures in our DFT code, with a search for lower electronic states (146 atoms): 66 s on one H200.", "r²SCAN+rVV10 force constants by finite differences in our DFT code, 4 runs (144 to 146 atoms): 381 to 445 s each on 16 vCPUs (AMD EPYC).", "r²SCAN+rVV10 force constants by finite differences in our DFT code (2 atoms): 26 s on 8 vCPUs (AMD EPYC)."]}